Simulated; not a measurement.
{"formula": "Tl3Sc3PaS8", "space_group": "R-3m", "property": "effective masses", "method": {"name": "r²SCAN+rVV10 without spin–orbit coupling or phonons, as the bare bands' conductivity masses, averaged over each edge's carriers at 300 K", "program": "The DFT code and BoltzTraP2 26.3.1", "known_error": "We have no test on magnets or on bands as narrow as its holes', whose masses depend strongly on the functional, and whose real carriers often hop as small polarons."}, "notes": ["A carrier's mass is the harmonic mean over directions.", "The distance to the next band is the least at one k-point, among the states within 0.1 eV of the edge.", "The masses are averaged over magnetic domains.", "The moments are held in their order, which a real crystal may have lost at 300 K. Another order, even of nearly the same energy, can halve or double a heavy mass.", "In reality an actinide's 5f bands are much changed by spin–orbit coupling and by correlation, which are left out, so the figures for any edge that is made of them are only a rough guide.", "The remaining notes are on the crystal's structure and ground state.", "Few compounds of Pa have been made, so a missing competing phase is likelier than usual.", "A partly filled 5f shell has several states in r²SCAN, and a calculation can end in one that is up to 0.1 eV per atom above the lowest, with another gap and another ranking of the magnetic orders.", "r²SCAN puts the filled 5f levels of protactinium too high and the empty ones too low, so the real gap may be much wider than r²SCAN's.", "The ground state's band edges weren't searched for again with spin–orbit coupling, so its gap with that may be too wide. The ground state's two gaps alone don't show whether spin–orbit coupling has inverted the bands.", "With spin–orbit coupling a gap in r²SCAN+rVV10 is usually too narrow, unless the bands are inverted, so it needn't be nearer the real one than the gap without.", "r²SCAN+rVV10 can choose the wrong magnetic order, or give one to a crystal that really has none."], "caution": "Some of these results are doubtful; see the notes after them.", "values": {"electron_mass_mₑ": 1.5, "electron_masses_by_direction_mₑ": {"in the ab plane": 1.6, "along c": 1.4}, "electron_density_of_states_mass_mₑ": 2.0, "effective_density_of_conduction_states_at_300_K_per_cm3": 7e+19, "distance_to_the_next_conduction_band_of_its_spin_eV": 0.04, "hole_mass_mₑ": 17, "hole_masses_by_direction_mₑ": {"in the ab plane": 19, "along c": 14}, "hole_density_of_states_mass_mₑ": 11, "effective_density_of_valence_states_at_300_K_per_cm3": 8.7e+20, "distance_to_the_next_valence_band_of_its_spin_eV": 1.14}, "structure": {"cell": {"a": 7.637, "c": 22.379}, "sites": [["Tl", "9d", 0.5, 0, 0.5], ["Sc", "9e", 0.5, 0, 0], ["Pa", "3a", 0, 0, 0], ["S", "6c", 0, 0, 0.2709], ["S", "18h", 0.1602, 0.8398, 0.602]], "relaxed_in": "r²SCAN+rVV10", "starting_structure": "a calculated one from the Alexandria database"}, "ground_state": {"method": "r²SCAN+rVV10", "program": "dft", "energy_above_hull_meV_per_atom": 38, "magnetic_order": "antiferromagnetic", "kind_of_order_is_decided_in_this_method": false}, "notes_on_the_results": {"notes": ["Spin–orbit coupling, which is left out, takes much of r²SCAN+rVV10's gap, so the real masses may be far from these, and even several times lighter.", "The gap of these bands, 0.28 eV, is well under HSE06's, 0.90, so their edges may be other states than the real ones, or have other shapes.", "The magnetic cell is twice as large as the crystal's primitive cell. That folds the bands, so the next band can be the same one, brought from another wavevector.", "The remaining notes are on the crystal's structure and ground state.", "The ground state's moments on protactinium are the spins alone, without the orbital moments that spin–orbit coupling brings. The real moments on protactinium, and their order, may be quite different, or they may vanish.", "The magnetic order is undecided, since the states that were compared may fill their orbitals differently."]}, "run_times": {"this_property": ["r²SCAN+rVV10 single point with band energies, 5 runs (30 atoms, 60 k-points, spin-polarised): from 1.7 min (bands at 26 k-points) to 11 min (bands at 320 k-points) on 16 vCPUs (Intel Xeon), summing to 35 min.", "BoltzTraP2, band interpolation and Boltzmann transport (30 atoms, 18 bands, 435 irreducible k-points): 4 s on 4 vCPUs (AMD EPYC).", "Together these used 9.4 vCPU-hours."]}}